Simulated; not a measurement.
{"formula": "Er2Ni2In", "space_group": "Cmmm", "property": "plasma frequency and Fermi velocity", "method": {"name": "r²SCAN", "program": "Our DFT code and BoltzTraP2 26.3.1", "known_error": "In our tests on 28 metals, its plasma frequencies missed the measured ones by 13% in the median and were mostly too high, most of all in the magnets Fe and FeSn, at 1.7 and 2.6 times the measured."}, "notes": ["BoltzTraP2 interpolated the bands from 904 irreducible k-points. The sums over the Fermi surface are at 300 K, without spin–orbit coupling. The plasma frequency is Drude's, unscreened. All electrons are taken to have one mean free path λ, which isn't calculated. Correlations that make electrons heavier are left out.", "The remaining notes are on the crystal's structure and ground state.", "Er is calculated as trivalent, with its 4f electrons held in the core, so their moment and levels are left out. Its PAW file is pslibrary's, regenerated with an added f projector that was set by agreement with VASP."], "structure": {"cell": {"a": 3.859, "b": 14.092, "c": 3.597}, "sites": [["Er", "4i", 0, 0.139, 0], ["Ni", "4j", 0, 0.3008, 0.5], ["In", "2c", 0.5, 0, 0.5]], "relaxed_in": "r²SCAN", "starting_structure": "a calculated one from the Materials Project"}, "values": {"plasma_frequency_eV": 4.56, "rms_fermi_velocity_1e5_m_per_s": 5.64, "resistivity_times_mean_free_path_1e-16_ohm_m2": 14.0, "lowest_plasma_frequency_eV": 2.86, "highest_plasma_frequency_eV": 5.39, "resistivity_times_mean_free_path_along_best_axis_1e-16_ohm_m2": 9.98, "resistivity_times_mean_free_path_along_worst_axis_1e-16_ohm_m2": 30.7}, "ground_state": {"method": "r²SCAN", "program": "our DFT code", "energy_above_hull_meV_per_atom": 0, "magnetic_order_without_4f_moments": "none"}, "notes_on_the_results": {"notes": ["The plasma frequency is 5.39 eV along a, 5.02 along c and 2.86 along b, with a root mean square of 4.56.", "The resistivity times λ is 9.98 × 10⁻¹⁶ Ω m² along a, 12.3 along c and 30.7 along b, with a harmonic mean of 14.0."]}, "run_times": {"this_property": ["Our DFT code, r²SCAN single point with band energies, 4 runs (5 atoms, 448 k-points): from 14 s (bands at 320 k-points) to 24 s (bands at 369 k-points) on 4 vCPUs (AMD EPYC), summing to 72 s.", "Our DFT code, r²SCAN single point with band energies (5 atoms, 448 k-points, bands at 904 k-points): 9 s on 16 vCPUs (AMD EPYC).", "BoltzTraP2, band interpolation and Boltzmann transport, 3 runs (5 atoms, 6 bands): from 5 s (138 irreducible k-points) to 10 s (904 irreducible k-points) on 4 vCPUs (Intel Xeon), summing to 22 s.", "Together these used 8.7 vCPU-minutes."]}}